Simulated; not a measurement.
{"formula": "Ba2In2Se5", "space_group": "Pbca", "property": "the band gap as a Kohn–Sham gap plus an explicit derivative discontinuity", "method": {"name": "the GLLB-SC potential, starting from the crystal as relaxed in r²SCAN+rVV10", "program": "GPAW 26.7.0", "run_in": "GLLB-SC", "in_general": "Kuisma and colleagues' potential (2010) models exact exchange, and jumps when an electron is added. It runs self-consistently on the ground state's structure, in any antiferromagnetic order, without spin–orbit coupling. Against measured gaps (Tran and Blaha's list, 2017), at measured cells, ours err by 0.35 eV without bias for 29 common s–p semiconductors. They average 0.8 eV too high for 19 wide-gap insulators, and 0.9 too low for four copper(I) compounds. GPAW gives the levels and the discontinuity, and our own scripts find the band edges. Any check in JDFTx uses pseudopotentials from an atomic solver of our own, since it can't read GPAW's files."}, "structure": {"cell": {"a": 12.254, "b": 13.684, "c": 13.19}, "sites": [["Ba", "8c", 0.0053, 0.1916, 0.0306], ["Ba", "8c", 0.2495, 0.6902, 0.7452], ["In", "8c", 0.0604, 0.5512, 0.1942], ["In", "8c", 0.2285, 0.0272, 0.465], ["Se", "8c", 0.002, 0.7268, 0.2162], ["Se", "8c", 0.0676, 0.5743, 0.8935], ["Se", "8c", 0.0888, 0.0262, 0.8758], ["Se", "8c", 0.2326, 0.0434, 0.146], ["Se", "8c", 0.2419, 0.212, 0.4879]], "relaxed_in": "r²SCAN+rVV10", "starting_structure": "a measured one from the Crystallography Open Database"}, "values": {"band_gap_in_GLLB-SC_in_eV": 2.78, "excess_of_the_least_direct_gap_over_the_band_gap_in_GLLB-SC_in_eV": 0}, "notes_on_the_results": {"notes": ["Band gap in GLLB-SC, by GPAW, on the structure that r²SCAN+rVV10 gave: 2.78 eV, direct, at Γ.", "The Kohn–Sham levels lie 1.94 eV apart, and the derivative discontinuity raises the empty ones by 0.84 eV.", "Band gap in r²SCAN+rVV10 itself, by our DFT code in the ground state: 1.91 eV, direct, at Γ."]}, "run_times": {"this_calculation": ["GPAW, GLLB-SC ground state and band-edge search (72 atoms, 4 k-points): 10 h on 32 vCPUs (Intel Xeon)."]}}